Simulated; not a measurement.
{"material": "ZnO with Al on 12.5% of the cation sites and compensating vacancies on 6.25% of the cation sites, stress-free", "series": ["ZnO with 2n Al on cation sites and n cation vacancies, in a cell of 48 formula units, stress-free: the number n changes", "ZnO with 6 X on cation sites and 3 cation vacancies, in a cell of 48 formula units, stress-free: the element X changes"], "method": "Plane-wave PAW DFT in our DFT code, with static nuclei, in a neutral periodic cell of 48 formula units, Zn39Al6O48. Structures were searched with the learned potential PET-MAD, which also proposed the steps, and relaxed on r²SCAN+rVV10's forces at the k-point (¼, ¼, ¼). Values in r²SCAN, PBEsol and LDA are each relaxed again in that functional, on its own lattice, and HSE06's are single points on the r²SCAN+rVV10 structures. Energies, gaps and charges are taken on four k-points that include Γ, after a search for lower electronic states, which also tries spin in the main method, and in the others if the gap is narrow. A gap is between the last filled and the first empty level there, a defect's included. The smooth cutoff is centred at 570 eV, or 510 eV in HSE06. The cell's size and c/a are free, and it keeps its hexagonal or cubic shape. The cations are in one fixed quasi-random arrangement. Coordinations are Hoppe's effective ones, with their weighted bond lengths. PET-MAD tried each compensating vacancy or guest anion on each site in turn, separately in each stress-free phase. The layered structure is the wurtzite's own cell, relaxed with each column's mean buckling held at zero, so it needn't be a minimum. Rock salt and zinc blende have a quasi-random arrangement of their own. Two cells' levels are lined up by the mean electrostatic potential at their O atoms. There is no vibrational, surface or interface energy.", "known_errors": ["The checks against measurements give mean differences, for r²SCAN+rVV10 unless another method is named. Our marks were set beforehand. A value's is in brackets, and changes between compositions or stresses have to be within 50% of their size, with 80% going the right way.", "The lattice constant a, against AlScN and GaScN films: 0.8% off on 13 values (mark 1%); the changes are 31% off; 9 of 9 go the right way. This met our marks.", "The ratio c/a, against AlScN, AlBN, GaScN and ZnMgO films: 0.9% off on 20 values (mark 1.5%); the changes are 33% off; 12 of 12 go the right way. This met our marks.", "The HSE06 gap, against AlScN, AlBN, AlYN and ZnMgO films: 12% off on 13 values (mark 10%); the changes are 39% off; 7 of 8 go the right way. This missed our marks.", "The dopant's share past which rock salt is lower than wurtzite, against where it first appears in films: 33% off on 4 values (mark 25%). This missed our marks. It's 49% against 35 to 40% in AlScN, 37% against 58% in ZnMgO, and 19% against 30% in AlCrN.", "Other dopants weren't checked, nor the effects of vacancies or strain.", "VASP's r²SCAN+rVV10 differs by 1% on 7 energies (of 339 meV per formula unit on average).", "In undoped crystals, on 33 energies (of 350 meV per formula unit on average), the differences from the RPA are 3% for r²SCAN+rVV10, 5% for r²SCAN, 9% for PBEsol, 6% for LDA and 4% for HSE06.", "A doped cell's stress-free phases are searched twice, the second time harder. So a lower form may remain.", "Another quasi-random arrangement of the dopants changed 36 energies between phases by 5% on average, and 27 meV per formula unit at most."], "energy_over_the_wurtzite_phase_meV_per_formula_unit": {"layered hexagonal (held flat)": {"r²SCAN+rVV10": 57.0, "r²SCAN": 68.4, "PBEsol": 65.3, "LDA": 61.9, "HSE06": 77.6, "methods_agree_on_the_sign": "yes"}, "rock salt": {"r²SCAN+rVV10": 78.4, "r²SCAN": 127.5, "PBEsol": 127.7, "LDA": 111.4, "HSE06": 173.5, "methods_agree_on_the_sign": "yes"}, "zinc blende": {"r²SCAN+rVV10": 23.6, "r²SCAN": 23.6, "PBEsol": 19.6, "LDA": 19.7, "HSE06": 28.2, "methods_agree_on_the_sign": "yes"}}, "lowest_of_these": {"r²SCAN+rVV10": "wurtzite", "r²SCAN": "wurtzite", "PBEsol": "wurtzite", "LDA": "wurtzite", "HSE06": "wurtzite"}, "changes": {"from": "ZnO, stress-free", "the layered hexagonal (held flat) phase's energy over the wurtzite phase's, in meV per formula unit": {"r²SCAN+rVV10": -50.6, "r²SCAN": -50.4, "PBEsol": -56.4, "LDA": -62.5, "HSE06": -53.6, "methods_agree_on_the_sign": "yes"}, "the rock salt phase's energy over the wurtzite phase's, in meV per formula unit": {"r²SCAN+rVV10": -73.3, "r²SCAN": -78.4, "PBEsol": -96.5, "LDA": -105.3, "HSE06": -89.9, "methods_agree_on_the_sign": "yes"}, "the zinc blende phase's energy over the wurtzite phase's, in meV per formula unit": {"r²SCAN+rVV10": 6.2, "r²SCAN": 5.6, "PBEsol": 5.6, "LDA": 6.5, "HSE06": 5.3, "methods_agree_on_the_sign": "yes"}, "the wurtzite phase's gap, in eV": {"r²SCAN+rVV10": 0.14, "r²SCAN": 0.12, "PBEsol": 0.14, "LDA": 0.15, "HSE06": 0.03, "methods_agree_on_the_sign": "too close to tell"}, "the wurtzite phase's last filled and first empty levels, in eV": {"HSE06": [0.24, 0.28]}}, "phases": {"wurtzite": {"search": "PET-MAD relaxed 250 starts, of which 205 kept this phase, and r²SCAN+rVV10 refined 18.", "r²SCAN+rVV10": {"a_A": 3.205, "c_A": 5.139, "c_over_a": 1.604, "mean_u": 0.3825, "least_and_most_buckling_of_a_column_A": [0.45, 0.72], "volume_per_cation_site_A3": 22.86, "by_element": {"Zn": {"coordination": 3.9, "bond_A": 1.961, "bader_charge_e": 1.29}, "Al": {"coordination": 4.0, "bond_A": 1.781, "bader_charge_e": 2.57}, "O": {"coordination": 3.6, "bond_A": 1.924, "bader_charge_e": -1.37}}}, "r²SCAN": {"a_A": 3.215, "c_A": 5.158}, "PBEsol": {"a_A": 3.211, "c_A": 5.159}, "LDA": {"a_A": 3.171, "c_A": 5.1}, "gap_eV": {"r²SCAN+rVV10": 1.35, "r²SCAN": 1.38, "PBEsol": 0.86, "LDA": 0.96, "HSE06": 2.6}, "lowest_sites_found": [{"what": "cation vacancy", "bonded_sites": ["O", "O", "O", "O"], "nearest_dopant_A": 3.2, "nearest_vacancy_A": 5.5}, {"what": "cation vacancy", "bonded_sites": ["O", "O", "O", "O"], "nearest_dopant_A": 3.2, "nearest_vacancy_A": 4.5}, {"what": "cation vacancy", "bonded_sites": ["O", "O", "O", "O"], "nearest_dopant_A": 3.2, "nearest_vacancy_A": 4.5}]}, "layered hexagonal (held flat)": {"r²SCAN+rVV10": {"a_A": 3.383, "c_A": 4.387, "c_over_a": 1.297, "mean_u": 0.5, "least_and_most_buckling_of_a_column_A": [0.0, 0.0], "volume_per_cation_site_A3": 21.74, "by_element": {"Zn": {"coordination": 4.4, "bond_A": 2.012, "bader_charge_e": 1.31}, "Al": {"coordination": 4.6, "bond_A": 1.845, "bader_charge_e": 2.58}, "O": {"coordination": 4.0, "bond_A": 1.978, "bader_charge_e": -1.39}}}, "r²SCAN": {"a_A": 3.39, "c_A": 4.409}, "PBEsol": {"a_A": 3.385, "c_A": 4.42}, "LDA": {"a_A": 3.346, "c_A": 4.362}, "gap_eV": {"r²SCAN+rVV10": 1.61, "r²SCAN": 1.65, "PBEsol": 1.1, "LDA": 1.22, "HSE06": 2.93}, "last_filled_and_first_empty_levels'_shifts_from_the_wurtzite_phase_eV": {"HSE06": [-0.28, 0.05]}}, "rock salt": {"search": "PET-MAD relaxed 211 starts, of which 211 kept this phase, and r²SCAN+rVV10 refined 18.", "r²SCAN+rVV10": {"a_A": 4.216, "volume_per_cation_site_A3": 18.74, "by_element": {"Zn": {"coordination": 5.7, "bond_A": 2.11, "bader_charge_e": 1.34}, "Al": {"coordination": 5.8, "bond_A": 1.931, "bader_charge_e": 2.58}, "O": {"coordination": 5.3, "bond_A": 2.075, "bader_charge_e": -1.41}}}, "r²SCAN": {"a_A": 4.23}, "PBEsol": {"a_A": 4.229}, "LDA": {"a_A": 4.178}, "gap_eV": {"r²SCAN+rVV10": 1.95, "r²SCAN": 1.94, "PBEsol": 1.24, "LDA": 1.47, "HSE06": 3.18}, "last_filled_and_first_empty_levels'_shifts_from_the_wurtzite_phase_eV": {"HSE06": [-0.21, 0.36]}, "lowest_sites_found": [{"what": "cation vacancy", "bonded_sites": ["O", "O", "O", "O", "O", "O"], "nearest_dopant_A": 3.0, "nearest_vacancy_A": 5.2}, {"what": "cation vacancy", "bonded_sites": ["O", "O", "O", "O", "O", "O"], "nearest_dopant_A": 3.0, "nearest_vacancy_A": 5.2}, {"what": "cation vacancy", "bonded_sites": ["O", "O", "O", "O", "O", "O"], "nearest_dopant_A": 4.2, "nearest_vacancy_A": 5.2}]}, "zinc blende": {"search": "PET-MAD relaxed 211 starts, of which 211 kept this phase, and r²SCAN+rVV10 refined 17.", "r²SCAN+rVV10": {"a_A": 4.507, "volume_per_cation_site_A3": 22.89, "by_element": {"Zn": {"coordination": 3.9, "bond_A": 1.96, "bader_charge_e": 1.28}, "Al": {"coordination": 4.0, "bond_A": 1.775, "bader_charge_e": 2.56}, "O": {"coordination": 3.6, "bond_A": 1.921, "bader_charge_e": -1.36}}}, "r²SCAN": {"a_A": 4.522}, "PBEsol": {"a_A": 4.518}, "LDA": {"a_A": 4.463}, "gap_eV": {"r²SCAN+rVV10": 1.16, "r²SCAN": 1.2, "PBEsol": 0.7, "LDA": 0.78, "HSE06": 2.38}, "last_filled_and_first_empty_levels'_shifts_from_the_wurtzite_phase_eV": {"HSE06": [0.08, -0.15]}, "lowest_sites_found": [{"what": "cation vacancy", "bonded_sites": ["O", "O", "O", "O"], "nearest_dopant_A": 3.2, "nearest_vacancy_A": 4.5}, {"what": "cation vacancy", "bonded_sites": ["O", "O", "O", "O"], "nearest_dopant_A": 3.2, "nearest_vacancy_A": 4.5}, {"what": "cation vacancy", "bonded_sites": ["O", "O", "O", "O"], "nearest_dopant_A": 3.2, "nearest_vacancy_A": 5.5}]}}, "r²SCAN+rVV10_structure_of_the_wurtzite_phase": {"cell_A": [[9.615, 0.0, 0.0], [0.0, 11.102, 0.0], [0.0, 0.0, 10.278]], "fractional_positions": {"Zn": "0.0007 0.9959 0.0008; 0.1655 0.2514 0.9956; 0.9977 0.1688 0.2478; 0.1825 0.4166 0.2442; 0.9993 0.0041 0.5035; 0.1634 0.2541 0.5051; 0.0000 0.1699 0.7530; 0.0021 0.4955 0.9964; 0.1706 0.7465 0.0031; 0.0048 0.6646 0.2488; 0.1676 0.9165 0.2529; 0.0034 0.5032 0.4974; 0.1747 0.7503 0.5003; 0.0012 0.6626 0.7524; 0.1695 0.9168 0.7499; 0.3343 0.0005 0.0034; 0.4950 0.2559 0.0053; 0.3364 0.1669 0.2479; 0.4952 0.2519 0.4900; 0.3283 0.1717 0.7505; 0.3290 0.4951 0.9982; 0.4996 0.7474 0.9959; 0.3453 0.6612 0.2605; 0.5033 0.9116 0.2570; 0.5002 0.9119 0.7463; 0.6629 0.0021 0.0025; 0.8306 0.2498 0.9992; 0.6609 0.1710 0.2506; 0.6629 0.9983 0.4997; 0.8321 0.2524 0.5013; 0.6606 0.1700 0.7506; 0.8374 0.4170 0.7512; 0.6591 0.4960 0.0030; 0.8305 0.7475 0.9978; 0.8329 0.9154 0.2526; 0.6586 0.5023 0.4926; 0.8308 0.7485 0.5020; 0.6640 0.6645 0.7450; 0.8297 0.9180 0.7523", "Al": "0.3356 0.0017 0.5009; 0.4966 0.4201 0.7401; 0.3332 0.5018 0.5048; 0.3377 0.6656 0.7482; 0.8338 0.4208 0.2493; 0.6741 0.6630 0.2501", "O": "0.9998 0.9989 0.1938; 0.1663 0.2477 0.1929; 0.9979 0.1691 0.4381; 0.1825 0.4225 0.4457; 0.0002 0.9961 0.6934; 0.1637 0.2386 0.6869; 0.9957 0.1631 0.9455; 0.1644 0.4147 0.9488; 0.9919 0.4915 0.2003; 0.1731 0.7497 0.1939; 0.0047 0.6737 0.4387; 0.1808 0.9241 0.4500; 0.9800 0.5093 0.6784; 0.1830 0.7419 0.6968; 0.0006 0.6667 0.9451; 0.1690 0.9138 0.9397; 0.3356 0.9946 0.1930; 0.4983 0.2466 0.1890; 0.3289 0.1544 0.4456; 0.4833 0.4215 0.4679; 0.3356 0.0005 0.6753; 0.4951 0.2655 0.6926; 0.3338 0.1645 0.9391; 0.4981 0.4187 0.9150; 0.3320 0.5089 0.1814; 0.5213 0.7403 0.1929; 0.3234 0.6483 0.4466; 0.4865 0.9354 0.4423; 0.3566 0.5159 0.6826; 0.4890 0.7435 0.7111; 0.3325 0.6640 0.9229; 0.4987 0.9150 0.9408; 0.6683 0.0005 0.1938; 0.8307 0.2677 0.1951; 0.6650 0.1694 0.4427; 0.8321 0.4172 0.4231; 0.6628 0.0029 0.6919; 0.8293 0.2496 0.6906; 0.6623 0.1689 0.9412; 0.8285 0.4167 0.9423; 0.6976 0.5138 0.1907; 0.8248 0.7448 0.1934; 0.6844 0.6585 0.4188; 0.8341 0.9179 0.4434; 0.6540 0.4919 0.6903; 0.8311 0.7507 0.6927; 0.6655 0.6619 0.9396; 0.8302 0.9156 0.9440"}}, "run_times": ["one phase's search with PET-MAD, and its r²SCAN+rVV10 relaxations in our DFT code, 6 runs (93 atoms): 474 to 1,707 s each on 8 vCPUs (AMD EPYC 9755, Intel Xeon).", "one route's r²SCAN+rVV10 relaxations and elastic bands in our DFT code, with starts and steps from PET-MAD (93 atoms): 683 s on 8 vCPUs (AMD EPYC 9755).", "r²SCAN+rVV10 single points in our DFT code, with a search for lower electronic states and Bader charges (93 atoms): 583 s on 8 vCPUs (AMD EPYC 9755).", "the phases, bands and saddle relaxed again in r²SCAN, in our DFT code, with steps from PET-MAD (93 atoms): 679 s on 8 vCPUs (AMD EPYC 9755).", "r²SCAN single points in our DFT code, with a search for lower electronic states (93 atoms): 172 s on 8 vCPUs (AMD EPYC 9755).", "the phases, bands and saddle relaxed again in PBEsol, in our DFT code, with steps from PET-MAD (93 atoms): 381 s on 8 vCPUs (AMD EPYC 9755).", "PBEsol single points in our DFT code, with a search for lower electronic states (93 atoms): 94 s on 8 vCPUs (AMD EPYC 9755).", "the phases, bands and saddle relaxed again in LDA, in our DFT code, with steps from PET-MAD (93 atoms): 420 s on 8 vCPUs (AMD EPYC 9755).", "LDA single points in our DFT code, with a search for lower electronic states (93 atoms): 94 s on 8 vCPUs (AMD EPYC 9755).", "HSE06 single points in our DFT code, with a search for lower electronic states (93 atoms): 38 s on one H100."]}